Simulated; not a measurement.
{"formula": "La2PtCu", "space_group": "Amm2", "property": "optical response and colour of a metal", "method": {"name": "r²SCAN", "program": "dft", "known_error": "In our tests on 21 metals, its reflectance near 633 nm missed the measured one by 4 percentage points in the median, but by 19 to 28 in copper, TiN and AuAl₂, and in an earlier test by 38 in VN."}, "notes": ["The spectrum is that of independent particles, without local fields or spin–orbit coupling. The free electrons' damping isn't calculated, but taken as 0.1 eV. The transitions between bands are smeared by 0.1 eV, and their lifetimes, which would smooth peaks and dips, are left out.", "A reflectance is a flat surface's at normal incidence, and the colour is that of its mirror reflection in daylight. They and ε are means over polarisations. The film is free-standing and has that mean ε, and the sunlight is AM1.5G. The sphere is far smaller than the wavelength, and a value for a range is a mean over photon energy. The dip is the lowest clear local minimum from 390 to 750 nm, and its place is only rough.", "r²SCAN puts the filled d bands of Cu too high, so any transitions from them begin too low, in a true metal by some tenths of an eV. r²SCAN misplaces the f levels of La, so the transitions from or to them are unreliable.", "The lowest plasmon is taken as the first energy at which ε₁ rises through zero with an ε₂ under 2, or under 5 if that zero is sharp. The strongest peak of energy loss can lie far higher. Over 8 eV ε₁ often grazes zero, so the plasmon can be many eV wide, and another zero could have counted. Its energy hasn't been tested against measurement."], "values": {"unscreened_plasma_energy_of_free_electrons_eV": 4.31, "least_unscreened_plasma_energy_over_polarisations_eV": 3.78, "polarisation_of_plasmon_and_onset": "along a", "lowest_plasmon_eV": 11.44, "interband_onset_eV": null, "reflectance_percent": {"450 nm": 38, "550 nm": 48, "633 nm": 49, "650 nm": 51}, "permittivity_at_633_nm": {"ε1": -2.4, "ε2": 11}, "dip_in_reflectance": {"wavelength_nm": 460, "reflectance_percent": 38}, "interband_ε2": {"0.5 eV": 69, "0.75 eV": 40, "1 eV": 29, "1.25 eV": 21, "1.5 eV": 16, "2 eV": 11, "3 eV": 11, "5 eV": 7.1}, "plasmonic_quality_−ε1/ε2_at_633_nm": 0.22, "colour_CIELAB": {"L*": 74, "a*": -1, "b*": 9, "C*": 9}, "sunlight_absorbed_by_an_opaque_piece_percent": 42, "daylight_through_a_10_nm_film_percent": 38, "width_of_hyperbolic_range_eV": 0.0, "absorption_of_a_small_sphere_in_water_um2_per_um3": {"400 to 700 nm": 22, "700 to 1350 nm": 6.9}, "mean_interband_ε2_from_800_to_2500_nm": 32}, "structure": {"cell": {"a": 4.572, "b": 4.018, "c": 11.006}, "sites": [["La", "2a", 0, 0, 0], ["La", "2b", 0.5, 0, 0.2709], ["Pt", "2a", 0, 0, 0.7126], ["Cu", "2b", 0.5, 0, 0.5605]], "relaxed_in": "r²SCAN", "starting_structure": "a calculated one from the Alexandria database"}, "ground_state": {"method": "r²SCAN", "program": "dft", "energy_above_hull_meV_per_atom": 21, "magnetic_order": "none"}, "notes_on_the_results": {"notes": ["The free electrons' plasma energy is 4.31 eV (4.9 along a, 4.2 along b and 3.8 along c). The plasmon is given for light polarised along a, where the crystal conducts best. That polarisation's ε₁ first rises through zero at 2.01 eV, but with an ε₂ of 8.6 that is too damped to count as a plasmon. The lowest zero that is sharp, or has little loss, is the plasmon at 11.44 eV.", "Up to 8 eV, the mean ε₂ of the transitions between bands has a local peak of 11 at 3.2 eV. For light polarised along a, the ε₂ of the transitions between bands is already over 1 at 0.3 eV, the lowest energy that is looked at, so no onset is given. A clear window, in which it stays under 1 just above the plasmon, is looked for only where the plasmon lies under 5 eV.", "At 633 nm, by axis, ε is −1.0 + 8.2i along a, −5.7 + 11i along b and −0.56 + 14i along c. Depending on the polarisation, it reflects 42% along a, 57% along b and 49% along c, a contrast of 15 points.", "The absorption of a small sphere of it in water has no strong, clear peak between 0.5 and 5 eV, but rises to 71 μm² per μm³ by 5 eV. The sphere's plasmon needs ε₁ near −3.5 and a small ε₂.", "From 3.50 eV to 4.26 eV, ε₁ is negative for one polarisation and positive for another, and that is the widest of several such stretches. But to count as hyperbolic it has to be larger in size than ε₂ in both, and no such range is 0.05 eV wide. Within that stretch it comes nearest at 4.04 eV, where ε is 0.57 + 9.5i along a, 1.2 + 8.9i along b and −2.1 + 9.7i along c.", "The remaining notes are on the crystal's structure and ground state.", "Another structure of this formula, one from Alexandria in space group P2_1/m, lies 9 meV per atom below the crystal."]}, "run_times": {"this_property": ["r²SCAN single point with independent-particle optics (4 atoms, 576 k-points, 89 bands, k·p interpolation between the k-points): 69 s on 4 vCPUs (AMD EPYC)."]}}